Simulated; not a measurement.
{"step": "AlFI* → AlI* + F*", "face": "γ-TiAl(110)", "about": "Part of a network of reactions for the thermal atomic layer deposition of TiAl on itself. The slab was cut from the crystal at rev-vdW-DF2's lattice (a = 2.808, c = 4.064 Å), and is 8.4 Å thick, with its lowest 57% of atoms held and Al outermost. Its indices are those of the usual four-atom cell, whose a is √2 times that one. In rev-vdW-DF2 it had the lowest surface energy, by only 1 to 3%, of 8 endings of 5 low-index faces that aren't polar, each in its smallest cell, at chemical potentials midway between those of the film's equilibria with its two neighbouring solids. In rev-vdW-DF2's tests of this slab with Cl, CO and an adatom, a finer k-mesh than the energies' moved an energy of adsorption by up to 0.02 eV (1.3%), a wider cell (where the site was the same) by 0.02 eV (1.4%), and more held layers by 0.09 eV (6.0%), where the percentages are of those energies' mean size. The film is taken to be this form of the crystal, though it may grow in another, or be amorphous. The clean slab has no moment in rev-vdW-DF2, but r²SCAN+rVV10 has a magnetic state that is 5 meV an atom lower, which isn't used.", "method": "Plane-wave PAW DFT in our DFT code. rev-vdW-DF2 made the structures and vibrations, from starts that learned potentials proposed, and r²SCAN+rVV10, optB88-vdW and RPBE are single points on those structures. optB88-vdW is close kin to rev-vdW-DF2, so their agreement shows little, and RPBE has no dispersion, so it binds large fragments too weakly. A star marks what is adsorbed. Each fragment is alone in its cell on a clean face, where a film that grows is crowded and rough. Energies are electronic, with no zero-point energy unless they say so. The slab is Al48Ti36, with its lowest 48 atoms held, in a cell of 1.37 nm² by 25 Å, with a dipole correction. Its k-mesh is 2×2 shifted for structures and 3×3 for energies, which are extrapolated from a Gaussian smearing of 0.2 eV. Each energy had a search for lower electronic states. rev-vdW-DF2's also tested for a magnet, and the other methods have spin only where it found one. Wavenumbers are with the slab held still, so by the reduced mass the stretch of a bond to one of its atoms is too low, by up to about half where that atom is much the lighter. Reactants and products are each at their lowest found, and apart, from runs that aren't among those timed here. Atoms count as bonded within 1.22 times the sum of their covalent radii plus 0.1 Å, and hollows of different stacking aren't told apart.", "search": "The learned potential PET-MAD began 18 scans and 40 guesses with the bonds half made, and refined the lowest, which it also tried at 24 other places. Another learned potential climbed from 32 copies of the lowest tops. DFT tried 3 of the lowest paths, and a lower one may exist. Moves between sites and conformers are taken to be faster than the step. One calculator jumped between all these structures, which is the likely cause of any warning on its trajectory's energy.", "known_errors": ["Against 15 barriers of small molecules on Ru, Rh, Ir and NiAl, derived from measurements (three are those of functionals that match molecular beams, one of them RPBE), the mean absolute error was 0.41 eV (46% of the mean size) in rev-vdW-DF2, 0.50 (55%) in r²SCAN+rVV10, 0.35 (39%) in optB88-vdW and 0.16 (18%) in RPBE. On average rev-vdW-DF2 put the 7 from the gas 0.56 eV (77%) too low, the 5 splittings on the surface 0.29 eV (31%) too low and the 3 recombinations 0.28 eV (22%) too high. In rev-vdW-DF2, 29 differences between them of over 0.2 eV (0.87 on average) were 58% off, and 86% had the right sign. So rev-vdW-DF2 missed our pass mark (0.2 eV and 25%, with differences under 50% off and 85% right in sign). RPBE met it. Trends between faces are barely tested. No measured case had a halogen, a precursor or a large ligand, or was on Mo or a silicide.", "In all 26 whole reactions that were checked against tabulated enthalpies (of metal halides, carbonyls and RuO₄), all four methods put the way from the gaseous precursor to the film too far uphill, by a mean 1.6 to 1.9 eV a molecule (47% to 57% of the mean size). Their spread doesn't show this error, and how it's shared among the steps is unknown.", "A random 162 steps were searched again on PET-MAD alone, about three times as hard and from another seed. In rev-vdW-DF2 its top was over 0.1 eV lower (about 14% of a typical barrier) in 24, and that much higher in 11. Only 10 of the lower ones were converged saddles that lead to the products, and those were at most 0.5 eV lower.", "As a test of the program alone, VASP made r²SCAN+rVV10 single points on the same structures for 1099 steps of smaller fragments without spin. Its barriers differed from our DFT code's by a mean 0.004 eV (0.6% of their mean size), and by at most 0.03."], "outcome": "The top is a saddle that was converged on DFT's forces, with a negative curvature along its mode. DFT relaxations from its two sides gave the structures before and after it. Those could stop at 0.05 eV/Å, so either may be a shelf and no true minimum.", "top_above_the_reactants_eV": {"rev-vdW-DF2": 0.54, "r²SCAN+rVV10": 0.63, "optB88-vdW": 0.54, "RPBE": 0.49, "range": "0.14 eV, 25% of their mean size (0.09 eV without RPBE)"}, "reaction_energy_eV": {"rev-vdW-DF2": 0.34, "r²SCAN+rVV10": 0.4, "optB88-vdW": 0.35, "RPBE": 0.35, "range": "0.06 eV, 17% of their mean size (0.06 eV without RPBE)", "signs": "agree"}, "rates": {"about": "By transition-state theory, at kT/h over the highest in free energy of the top and the two sides, with no tunnelling, diffusion or count of equivalent paths. Where two fragments meet, a constant is per site, and is to be multiplied by both coverages. The adsorbate's atoms vibrate harmonically on a rigid slab, with imaginary modes and those under 50 cm⁻¹ raised to that, which understates the entropy of what is loosely bound.", "°C": [200, 300, 400], "forward": {"rev-vdW-DF2_zero_point_change_to_the_top_eV": -0.02, "rev-vdW-DF2_prefactor_over_the_top_at_300_°C_per_s": "8.0e+12", "log10_rate_constant_per_s": {"rev-vdW-DF2": [7.3, 8.3, 9.0], "r²SCAN+rVV10": [6.3, 7.5, 8.3], "optB88-vdW": [7.3, 8.3, 9.0], "RPBE": [7.8, 8.7, 9.4], "range": [1.5, 1.2, 1.1], "range_without_RPBE": [1.0, 0.8, 0.7]}}, "backward": {"rev-vdW-DF2_zero_point_change_to_the_top_eV": -0.01, "rev-vdW-DF2_prefactor_over_the_top_at_300_°C_per_s": "4.6e+12", "log10_rate_constant_per_s": {"rev-vdW-DF2": [10.6, 11.0, 11.2], "r²SCAN+rVV10": [10.2, 10.7, 11.0], "optB88-vdW": [10.7, 11.0, 11.3], "RPBE": [11.2, 11.5, 11.7], "range": [1.0, 0.8, 0.7], "range_without_RPBE": [0.5, 0.3, 0.3]}}}, "in_rev-vdW-DF2": {"apart": {"AlFI*": "Al to 4 Al and 1 Ti; F to 1 Al", "AlI*": "Al to 4 Al and 1 Ti", "F*": "F to 2 Al"}, "along_the_path": {"before": {"eV_against_the_top_on_the_structures_mesh": -0.53, "parting_Al1–F2_Å": 1.84, "bonded": "Al to 4 Al and 1 Ti; F to 1 Al"}, "top": {"eV_against_the_top_on_the_structures_mesh": 0.0, "parting_Al1–F2_Å": 3.4, "bonded": "Al to 4 Al and 1 Ti; F to 1 Al"}, "after": {"eV_against_the_top_on_the_structures_mesh": -0.19, "parting_Al1–F2_Å": 3.76, "bonded": "Al to 4 Al and 1 Ti; F to 2 Al"}}, "at_the_top": {"bonds_to_the_slab_Å": {"Al1–Ti(s)": [2.55], "Al1–Al(s)": [2.7, 2.74, 2.96, 3.0], "F2–Al(s)": [1.74]}, "own_bonds_Å": {"Al1–I3": 2.5}, "bader_charge_e": -1.28, "bader_charges_e": {"Al1": 0.34, "F2": -0.93, "I3": -0.69}, "work_function_eV": {"clean": 4.29, "with_it": 4.73}, "d_band_centre_of_the_bonded_atoms_when_clean_eV": 1.13, "largest_move_of_a_slab_atom_Å": 0.21, "wavenumbers_cm-1": "98i 17 20 91 98 104 208 409 491", "structure_Å": "Al1 0.00 0.00 1.18; F2 -2.10 -2.63 1.64; I3 0.10 0.21 3.67; Ti(s) -0.08 -0.38 -1.34; Al(s) 2.06 -1.76 -0.01; Al(s) -2.21 -1.74 0.14; Al(s) 2.19 1.03 -0.01; Al(s) -2.23 1.05 0.00"}}, "run_times": ["a search for a fragment's poses with the learned potential PET-MAD (87 atoms): 652 s on 16 vCPUs (AMD EPYC).", "a search for a step's saddles with the learned potential PET-MAD (87 atoms): 1,006 s on 16 vCPUs (AMD EPYC).", "rev-vdW-DF2 search for a saddle and its ends in our DFT code, with the learned potential PET-MAD choosing the steps, 2 runs (87 atoms): 301 to 475 s each on 16 vCPUs (AMD EPYC).", "rev-vdW-DF2 relaxation of a slab in our DFT code (84 atoms): 24 s on 16 vCPUs (AMD EPYC).", "rev-vdW-DF2 single point on a slab in our DFT code, with a search for lower electronic states, 3 runs (84 to 87 atoms): 22 to 303 s each on 16 vCPUs (AMD EPYC).", "r²SCAN+rVV10 single point on a slab in our DFT code, with a search for lower electronic states, 2 runs (84 to 87 atoms): 85 to 128 s each on 16 vCPUs (AMD EPYC).", "optB88-vdW single point on a slab in our DFT code, with a search for lower electronic states, 2 runs (84 to 87 atoms): 35 to 46 s each on 16 vCPUs (AMD EPYC).", "RPBE single point on a slab in our DFT code, with a search for lower electronic states, 2 runs (84 to 87 atoms): 26 to 34 s each on 16 vCPUs (AMD EPYC).", "searches for saddles and their ends with a learned potential, and not DFT (87 atoms): 14 s on one shared H100.", "rev-vdW-DF2 force constants of an adsorbate by finite differences in our DFT code (87 atoms): 325 s on 16 vCPUs (AMD EPYC)."]}